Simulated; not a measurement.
{"formula": "RbZnF3", "space_group": "Pm-3m", "property": "spin–orbit splittings at the band edges", "method": {"name": "r²SCAN with spin–orbit coupling", "program": "dft", "known_error": "In our tests on 11 semiconductors with no atom heavier than tellurium, r²SCAN's split-off energies were typically 5% under the measured ones (in Carrier and Wei, arXiv:cond-mat/0403409), while its gaps are usually too narrow, and its spin splittings have had only one test against measurement (Sakano et al., arXiv:1205.3005)."}, "notes": ["The bands, and so the gap, were made self-consistent with spin–orbit coupling, with no atom moved.", "The crystal has an inversion, which with time reversal keeps every level twofold, so no band's spins are split.", "The remaining notes are on the crystal's structure and ground state.", "The gap of a halide in r²SCAN is typically 25 to 35% too narrow, by our tests."], "structure": {"cell": {"a": 4.107}, "sites": [["Rb", "1a", 0, 0, 0], ["Zn", "1b", 0.5, 0.5, 0.5], ["F", "3c", 0, 0.5, 0.5]], "relaxed_in": "r²SCAN", "starting_structure": "a calculated one from the Open Quantum Materials Database"}, "values": {"r²SCAN_gap_without_the_coupling_eV": 4.66, "r²SCAN_gap_with_the_coupling_eV": 4.65, "valence_top_at": "R", "conduction_bottom_at": "Γ", "valence_spin_splitting_meV": 0, "valence_spin_splitting_coefficient_α_eV_Å": 0, "conduction_spin_splitting_meV": 0, "conduction_spin_splitting_coefficient_α_eV_Å": 0}, "ground_state": {"method": "r²SCAN", "program": "dft", "energy_above_hull_meV_per_atom": 0, "magnetic_order": "none"}, "notes_on_the_results": {"notes": ["Without the coupling, neither edge is a threefold level that lies clear of the other bands, so no split-off energy is given."]}, "run_times": {"this_property": ["r²SCAN+SOC single point with band energies (5 atoms, 128 k-points, with a search for the band edges over many further k-points): 8 s on 4 vCPUs (Intel Xeon)."]}}